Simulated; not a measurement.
{"formula": "RhSi2O(PO4)3", "space_group": "P321", "property": "piezoelectric response", "method": {"name": "r²SCAN, from the Berry phases and stresses of strained cells, the Born charges and the vibrations at Γ, at 0 K", "program": "dft", "known_error": "In our tests of r²SCAN on three crystals like wurtzite, d₃₃ was 2 to 20% from the measured one, and a soft crystal's coefficients, or those whose electrons' and atoms' parts largely cancel, can be much further off."}, "notes": ["The coefficients are the independent ones of one domain, in Voigt's notation, with x along a and y in the plane of a and b. e is for a held strain, and d for a free crystal. Both change sign in the inverted crystal.", "The remaining notes are on the crystal's structure and ground state.", "In our tests on compounds of Rh, Ir, Pd, Pt or Au with oxygen or a halogen, the gap in r²SCAN was typically 30 to 50% narrower than HSE06's, which may itself be too wide."], "caution": "Some of these results are doubtful; see the notes after them.", "structure": {"cell": {"a": 8.124, "c": 8.752}, "sites": [["Rh", "2c", 0, 0, 0.2455], ["Si", "2d", "1/3", "2/3", 0.1343], ["Si", "2d", "1/3", "2/3", 0.4991], ["P", "3e", 0.2871, 0, 0], ["P", "3f", 0.7193, 0, 0.5], ["O", "2d", "1/3", "2/3", 0.3171], ["O", "6g", 0.0986, 0.8601, 0.3734], ["O", "6g", 0.1029, 0.2438, 0.8775], ["O", "6g", 0.1462, 0.4818, 0.0726], ["O", "6g", 0.153, 0.6755, 0.5693]], "relaxed_in": "r²SCAN", "starting_structure": "a calculated one from the Materials Project"}, "values": {"largest_longitudinal_e_C_per_m2": 0.02, "largest_longitudinal_d_pC_per_N": 0.3, "largest_shear_d_pC_per_N": 0.6, "size_of_hydrostatic_d_pC_per_N": 0.0, "largest_longitudinal_g_mV_m_per_N": 5.8, "largest_thickness_coupling_k2_percent": 0.0, "largest_shear_thickness_coupling_k2_percent": 0.0, "largest_clamped_film_e31f_C_per_m2": 0.04, "largest_harvesting_figure_GPa": 0.04, "e_C_per_m2": {"e11": 0.02, "e14": 0.02}, "d_pC_per_N": {"d11": 0.3, "d14": 0.5}, "elastic_constants_GPa": {"C11": 114, "C12": 22.6, "C13": 18.1, "C33": 81.9, "C44": 40.6, "C14": -1.3}}, "ground_state": {"method": "r²SCAN", "program": "dft", "energy_above_hull_meV_per_atom": 6, "magnetic_order": "none"}, "notes_on_the_results": {"notes": ["The longitudinal e is largest in size along a, at +0.02 C/m². Of that, −0.01 comes from the electrons with the atoms held, and +0.03 from the atoms' shifts.", "A plate's most nearly longitudinal thickness vibration has a coupling k² of under 0.1%, however the plate is cut. A shear thickness vibration's k² is under 0.1% in any cut.", "In a film that its substrate holds in the plane, the transverse coefficient e₃₁,f, which is the charge on its faces for a stretch in the plane, is up to 0.04 C/m² in size, with the film's normal along a. The harvesting figure e₃₁,f²/ε is under 0.1 GPa.", "In size, the largest longitudinal d is 0.3 pC/N, along a. The largest voltage coefficient g of a plate with electrodes on its faces, which is d over the free crystal's permittivity, both along its normal, is 5.8 mV m/N, along a. The largest shear coefficient of any cut is 0.6 pC/N in size, with the field along (x, y, z) = (0.00, −0.93, 0.36), and the shear in the plane normal to the field. The crystal isn't polar, so an equal pressure on all sides gives no polarisation.", "No total e here reaches 0.1 C/m², and two programs' values can differ by 0.02 C/m², so e and the figures that follow from it are rough."]}, "run_times": {"this_property": ["r²SCAN DFPT Γ-point phonons, permittivity and Born charges with their ground state (38 atoms, 36 k-points, further k-points of its own for the field's response): 5.1 min on 16 vCPUs (Intel Xeon).", "r²SCAN single point with Berry-phase polarisation (38 atoms, 3×3×3 k-mesh): 38 s on 4 vCPUs (Intel Xeon).", "r²SCAN single point with Berry-phase polarisation, 4 runs (38 atoms, 3×3×3 k-mesh): 10 to 22 s each on 16 vCPUs, summing to 68 s.", "Together these used 1.7 vCPU-hours."]}}